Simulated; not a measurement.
{"material": "amorphous Si₄₃B₃₁Al₂₀Y₆ oxynitride with 45% N", "family": "silicate glasses and oxynitrides", "design": {"base": "Si", "second": "Al", "second_percent": 20, "third": "Y", "third_percent": 6, "fourth": "B", "fourth_percent": 31, "nitrogen": 45}, "nominal_atomic_percent": {"Al": 8.33, "B": 12.92, "N": 26.25, "O": 32.08, "Si": 17.92, "Y": 2.5}, "method": "One cell of this glass, which learned potentials quenched from the melt and DFT then relaxed. One cell's values scatter about the glass's. Springs kept the hot anions from pairing. So fast a quench leaves more disorder than a real glass has, and the composition may really crystallise or unmix. VASP then calculated the cells in r²SCAN+rVV10 at one k-point, without spin. A cell counts as relaxed if no force is over 0.15 eV/Å. A learned potential proposes how the ions follow a strain or a field, and directions in which it slides are pinned. That can leave one cell's modulus a fifth too high. The moduli are Voigt's averages, an upper bound. Neighbours are counted within 1.32 times the cation's usual distance to its three nearest anions, and their means are over the cations. The mean bond length averages each kind of bond's median. The formation energy is from the elements' crystals and molecules, whose runs had their own cutoff and k-meshes, with no correction. The electrons' responses are plain r²SCAN's. The spectrum is of independent electrons on a finer mesh, with the empty bands raised by HSE06's shift. Tauc's line is fitted where α is 30,000 to 200,000 per cm, and no gap is given where it ends well below the cells' lowest transitions. The index is at 633 nm, from ε∞ in a finite field, with that spectrum's dispersion.", "check_against_measurements": {"summary": "Against measurements on dense films and bulk glasses of oxides and oxynitrides, this method's mean error, and its root-mean-square error in a change, were: density 1% low and 5% (45 cases); Young's modulus 18% low and 21% (29 cases); index 1% high and 3% (34 cases); dielectric constant κ 3% low and 37% (76 cases); Tauc gap 13% low and 23% (31 cases, and 1 with no value). Over amorphous materials of all sorts, they were 1% high and 2% for 50 bond lengths, and 1% high and 13% for 53 coordination numbers. No formation energy or thermal conductivity was compared.", "properties": {"density": {"bar": "met", "least_change_taken_as_resolved": "12%"}, "Young's modulus": {"bar": "missed, with an error in a change of 21% (23% among films), against a bar of 11% and 64% for predicting no change", "least_change_taken_as_resolved": "26%"}, "refractive index": {"bar": "missed, with an error in a change of 4.1% among films, against a bar of 3.5% and 19% for predicting no change", "least_change_taken_as_resolved": "7%"}, "dielectric constant κ": {"bar": "missed, with an error in a change of 37% (45% among films), against a bar of 15% and 90% for predicting no change", "least_change_taken_as_resolved": "45%"}, "Tauc gap": {"bar": "missed, with an error in a change of 23%, against a bar of 9% and 39% for predicting no change", "least_change_taken_as_resolved": "26%"}, "mean bond length": {"bar": "missed, with an error in a change of 2.7% among films, against a bar of 2% and 22% for predicting no change", "least_change_taken_as_resolved": "4%"}, "mean coordination number": {"bar": "missed, with an error in a change of 13% (15% among films), against a bar of 10% and 69% for predicting no change", "least_change_taken_as_resolved": "17%"}}}, "caution": "Some of these results are doubtful; see the notes after them.", "atoms_in_the_cell": {"Al": 8, "B": 13, "N": 26, "O": 33, "Si": 18, "Y": 3}, "density_g_per_cm3": 2.652, "youngs_modulus_gpa": 97.001, "mean_coordination": 3.738, "mean_bond_length_angstrom": 1.734, "formation_energy_ev_per_atom": -2.08, "static_dielectric_constant": 6.617, "refractive_index": 1.733, "tauc_gap_ev": 5.12, "bulk_modulus_gpa": 71.699, "shear_modulus_gpa": 38.054, "electronic_dielectric_constant": 2.937, "hse06_gap_between_levels_at_gamma_ev": 4.603, "failures": [], "structure_from_the_learned_potential": {"cubic_cell_side_angstrom": 10.825, "positions_angstrom": {"Al": [[1.93, 4.571, 8.79], [7.778, 6.259, 7.216], [1.297, 7.028, 10.635], [4.768, 0.136, 7.42], [6.148, 3.688, 0.987], [0.659, 6.896, 7.625], [5.163, 1.175, 10.565], [2.078, 10.103, 3.412]], "B": [[0.03, 0.016, 5.297], [7.217, 4.028, 5.975], [6.777, 1.504, 2.807], [7.272, 2.813, 9.577], [0.715, 4.333, 6.341], [7.835, 5.596, 1.543], [0.021, 3.294, 4.275], [9.844, 0.438, 7.56], [10.22, 6.138, 5.49], [3.767, 4.725, 6.929], [4.447, 9.435, 4.741], [5.212, 7.674, 2.593], [7.331, 8.195, 1.476]], "N": [[1.062, 3.413, 5.151], [1.926, 8.635, 9.991], [10.138, 9.525, 5.33], [7.699, 4.633, 0.453], [3.519, 2.469, 3.776], [3.163, 10.125, 7.896], [10.581, 0.937, 6.397], [10.222, 6.851, 4.253], [0.832, 5.972, 9.194], [8.274, 9.159, 0.932], [4.17, 6.908, 2.944], [2.304, 5.083, 3.386], [7.618, 6.865, 0.967], [0.72, 5.759, 6.109], [4.431, 4.258, 1.653], [9.912, 3.487, 3.385], [4.946, 8.423, 5.442], [0.532, 3.697, 7.617], [10.734, 10.15, 0.214], [6.209, 2.621, 10.34], [3.588, 4.557, 5.665], [3.746, 5.142, 8.208], [7.603, 3.365, 4.945], [6.217, 8.443, 2.276], [10.42, 1.095, 8.7], [3.801, 10.434, 4.131]], "O": [[5.964, 6.977, 7.487], [7.128, 2.87, 2.439], [4.383, 1.606, 1.253], [4.407, 1.16, 8.946], [2.201, 0.505, 10.262], [1.57, 8.475, 4.083], [5.731, 5.963, 9.895], [6.093, 10.571, 10.781], [0.937, 0.266, 4.32], [6.829, 4.73, 6.972], [10.663, 7.434, 0.836], [2.168, 7.742, 7.269], [7.398, 0.556, 2.118], [9.12, 5.767, 6.217], [10.081, 7.918, 7.552], [8.904, 10.278, 7.57], [1.979, 3.38, 10.029], [10.289, 9.124, 2.705], [10.707, 2.04, 0.27], [8.208, 6.147, 8.993], [4.128, 7.78, 8.961], [1.988, 2.778, 1.728], [7.763, 8.118, 6.438], [2.286, 6.16, 1.029], [5.925, 1.265, 3.8], [8.507, 0.733, 10.564], [2.16, 1.75, 7.803], [6.065, 9.829, 7.475], [2.176, 9.958, 1.691], [8.086, 5.261, 2.844], [8.258, 3.093, 8.843], [0.069, 4.438, 0.668], [4.68, 1.237, 6.086]], "Si": [[7.52, 10.651, 0.664], [2.824, 0.669, 8.792], [1.044, 3.132, 0.482], [8.217, 3.731, 3.471], [6.111, 8.466, 6.673], [3.414, 5.612, 2.128], [2.66, 3.795, 4.459], [0.577, 1.96, 7.55], [10.696, 8.442, 4.113], [9.955, 8.929, 1.125], [1.627, 9.971, 0.184], [2.796, 8.624, 8.52], [4.842, 6.413, 8.643], [3.604, 2.768, 2.037], [9.253, 8.966, 6.68], [4.462, 1.21, 4.496], [10.1, 0.745, 10.339], [7.28, 6.029, 10.347]], "Y": [[9.796, 4.53, 9.555], [0.24, 5.652, 2.476], [2.852, 6.847, 4.973]]}}, "structure_relaxed_by_dft": {"cubic_cell_side_angstrom": 10.816, "positions_angstrom": {"Al": [[1.955, 4.57, 8.801], [7.763, 6.228, 7.216], [1.301, 7.028, 10.629], [4.782, 0.13, 7.423], [6.13, 3.671, 0.984], [0.671, 6.896, 7.616], [5.15, 1.171, 10.553], [2.069, 10.096, 3.407]], "B": [[0.016, 0.04, 5.276], [7.201, 3.982, 5.978], [6.766, 1.489, 2.796], [7.268, 2.805, 9.562], [0.722, 4.342, 6.342], [7.829, 5.581, 1.564], [0.018, 3.261, 4.277], [9.835, 0.455, 7.548], [10.19, 6.143, 5.482], [3.798, 4.711, 6.943], [4.457, 9.441, 4.731], [5.225, 7.651, 2.611], [7.335, 8.187, 1.484]], "N": [[1.054, 3.398, 5.159], [1.93, 8.631, 9.973], [10.111, 9.54, 5.315], [7.687, 4.618, 0.46], [3.528, 2.47, 3.777], [3.161, 10.118, 7.868], [10.565, 0.956, 6.38], [10.177, 6.869, 4.255], [0.85, 5.972, 9.185], [8.262, 9.154, 0.915], [4.165, 6.902, 2.963], [2.301, 5.07, 3.381], [7.65, 6.862, 0.98], [0.707, 5.763, 6.098], [4.415, 4.257, 1.635], [9.898, 3.491, 3.394], [4.961, 8.434, 5.438], [0.538, 3.71, 7.617], [10.727, 10.153, 0.195], [6.195, 2.619, 10.315], [3.552, 4.551, 5.688], [3.769, 5.126, 8.229], [7.616, 3.31, 4.962], [6.233, 8.423, 2.301], [10.419, 1.113, 8.686], [3.786, 10.429, 4.121]], "O": [[5.965, 6.962, 7.475], [7.099, 2.867, 2.446], [4.399, 1.612, 1.259], [4.404, 1.16, 8.932], [2.199, 0.51, 10.237], [1.549, 8.476, 4.078], [5.745, 5.997, 9.906], [6.07, 10.549, 10.762], [0.923, 0.281, 4.293], [6.802, 4.707, 6.96], [10.66, 7.442, 0.825], [2.196, 7.716, 7.254], [7.406, 0.563, 2.092], [9.095, 5.747, 6.209], [10.102, 7.929, 7.534], [8.898, 10.279, 7.572], [1.967, 3.377, 10.035], [10.263, 9.125, 2.689], [10.671, 2.059, 0.268], [8.216, 6.131, 8.985], [4.145, 7.789, 8.951], [1.981, 2.752, 1.736], [7.77, 8.107, 6.456], [2.28, 6.172, 1.042], [5.924, 1.23, 3.791], [8.488, 0.725, 10.515], [2.163, 1.754, 7.774], [6.07, 9.805, 7.502], [2.163, 9.941, 1.685], [8.035, 5.243, 2.872], [8.261, 3.093, 8.831], [0.068, 4.451, 0.685], [4.705, 1.221, 6.082]], "Si": [[7.506, 10.641, 0.641], [2.821, 0.671, 8.764], [1.034, 3.129, 0.501], [8.201, 3.712, 3.485], [6.117, 8.458, 6.669], [3.411, 5.612, 2.138], [2.648, 3.786, 4.466], [0.577, 1.976, 7.523], [10.663, 8.454, 4.102], [9.94, 8.935, 1.106], [1.628, 9.965, 0.173], [2.806, 8.622, 8.508], [4.848, 6.413, 8.645], [3.603, 2.768, 2.042], [9.249, 8.97, 6.677], [4.461, 1.202, 4.491], [10.086, 0.755, 10.318], [7.298, 6.026, 10.353]], "Y": [[9.812, 4.506, 9.54], [0.236, 5.684, 2.472], [2.839, 6.856, 4.984]]}}, "notes_on_the_results": {"known_limit": "Over the 6 cells of amorphous Si₄₃B₃₁Al₂₀Y₆ oxynitride with 45% N, 11 of the 79 B atoms have only two neighbours. The learned potential's fast quench often leaves such atoms, so boron's coordination here, and the properties that depend on it, needn't be a real glass's."}, "run_times": ["melt and quench on the learned potential PET-MAD-S 1.6 (with VASP's single points, to correct its pressure), 6 runs (101 to 103 atoms): 7,199 to 8,306 s each on 4 vCPUs (AMD EPYC).", "r²SCAN+rVV10 relaxation in VASP, 6 runs (101 to 103 atoms): 221 to 922 s each on 16 vCPUs (AMD EPYC, Intel Xeon).", "r²SCAN response to a field in VASP, 4 runs (101 to 103 atoms): 880 to 1,828 s each on 16 vCPUs (AMD EPYC).", "r²SCAN+rVV10 force constants in VASP, 4 runs (101 to 103 atoms): 406 to 502 s each on 16 vCPUs (AMD EPYC, Intel Xeon).", "r²SCAN+rVV10 elastic constants in VASP, 6 runs (101 to 103 atoms): 460 to 838 s each on 16 vCPUs (AMD EPYC, Intel Xeon).", "HSE06 levels in VASP, 4 runs (101 to 103 atoms): 104 to 136 s each on 16 vCPUs (AMD EPYC, Intel Xeon).", "r²SCAN optical spectrum in VASP, 4 runs (101 to 103 atoms): 310 to 420 s each on 16 vCPUs (AMD EPYC, Intel Xeon)."]}